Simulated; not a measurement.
{"formula": "La3Rh3Bi4", "space_group": "I-43d", "property": "electric field gradients and quadrupole couplings", "method": {"name": "r²SCAN+rVV10", "program": "dft", "known_error": "In our tests on 74 crystals, 83 quadrupole couplings of various elements lay typically 10% from the measured ones, and within 25% four times in five, though small ones can be far off."}, "notes": ["The gradients are for atoms at rest. Vzz is the tensor's principal value of largest size. A coupling is the size of eQVzz/h, for the isotope's tabulated quadrupole moment Q (Stone, IAEA, INDC(NDS)-0833, 2021, and for Bi arXiv:2503.19488). The gradients are calculated with harder PAW data than usual, which can change the gradients at elements other than Bi by about a tenth.", "Spin–orbit coupling is left out, which can move the gradients at and beside Bi. In our tests it moved some heavy elements' by next to nothing, and Bi's in Bi₂Se₃ by over half."], "caution": "Some of these results are doubtful; see the notes after them.", "values": {"sites": {"La": {"Vzz_1e21_V_per_m2": 7.12, "asymmetry": 0.0, "isotope": "139La", "quadrupole_coupling_size_MHz": 35.5, "highest_NQR_line_MHz": 7.6}, "Rh": {"Vzz_1e21_V_per_m2": -2.97, "asymmetry": 0.0}, "Bi": {"Vzz_1e21_V_per_m2": -12.3, "asymmetry": 0.0, "Vzz_axis": "along ⟨111⟩", "isotope": "209Bi", "quadrupole_coupling_size_MHz": 125, "highest_NQR_line_MHz": 20.8}}}, "structure": {"cell": {"a": 10.079}, "sites": [["La", "12a", 0.375, 0, 0.25], ["Rh", "12b", 0.875, 0, 0.25], ["Bi", "16c", 0.0791, 0.0791, 0.0791]], "relaxed_in": "r²SCAN+rVV10", "starting_structure": "a calculated one from the Alexandria database"}, "ground_state": {"method": "r²SCAN+rVV10", "program": "dft", "energy_above_hull_meV_per_atom": 22, "magnetic_order": "none"}, "notes_on_the_results": {"notes": ["Among the atoms of Bi, Vzz lies along 4 different directions.", "By Löwdin's projections, Bi's p orbital along the axis of Vzz holds 1.20 electrons, and the two across it 1.10 each on average. These counts move charge from anions to cations, so they compare only between sites with like neighbours, and to about 0.03 electron. In our tests an imbalance of under 0.2 electron followed the gradient poorly.", "At La and Rh, a coarser mesh of k-points may change the gradient by up to a quarter, or by 0.04 × 10²¹ V/m² where it is small."]}, "run_times": {"this_property": ["r²SCAN+rVV10 single point with electric field gradients, 2 runs (20 atoms, 800 eV cutoff): 1.8 min (6×6×6 k-mesh) and 2.8 min (8×8×8 k-mesh) on 16 vCPUs (Intel Xeon).", "r²SCAN+rVV10 single point (20 atoms, 6×6×6 k-mesh): 33 s on 16 vCPUs (Intel Xeon).", "Together these used 81 vCPU-minutes."]}}